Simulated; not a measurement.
{"material": "amorphous Ge₄₀Sb₂₃Te₃₇", "nominal_atomic_percent": {"Ge": 40.0, "Sb": 23.0, "Te": 37.0}, "how_its_cells_were_made": "A learned potential (a NEP) cooled 6 melts of about 100 atoms (starting temperature 1200 K) at 0.7 K/ps, under 0.3 GPa, and another, PET-MAD, annealed them. VASP, in r²SCAN+rVV10 without spin, then relaxed each glass's atoms and volume at 0 K. The melts were cooled under a load, which was chosen to bring six trial glasses near their measured densities. So fast a quench leaves more disorder than a real glass has, and the composition may really crystallise or unmix.", "cell": "Number 4 of 6. One cell's values scatter about the glass's.", "atoms_in_the_cell": {"Ge": 41, "Sb": 24, "Te": 38}, "structure": {"method": "A learned potential's quench, last relaxed in r²SCAN+rVV10 by our DFT code.", "cubic_cell_side_angstrom": 14.668, "positions_angstrom": {"Ge": [[14.1, 13.03, 13.31], [13.48, 11.87, 9.85], [6.27, 1.11, 5.42], [13.46, 13.72, 1.0], [1.68, 0.4, 5.45], [0.76, 0.77, 10.49], [1.14, 3.13, 9.6], [12.78, 6.29, 9.63], [3.71, 10.78, 8.62], [13.97, 6.31, 11.83], [4.6, 2.89, 4.81], [5.67, 11.25, 5.33], [10.29, 4.91, 6.84], [7.63, 9.99, 13.37], [7.5, 13.72, 12.27], [7.58, 10.66, 9.15], [4.66, 2.63, 11.56], [7.87, 12.08, 4.6], [12.66, 5.61, 1.37], [8.88, 2.02, 10.14], [10.06, 13.51, 12.23], [8.28, 9.09, 7.38], [10.01, 7.32, 12.12], [4.63, 13.08, 14.43], [7.89, 6.94, 0.23], [1.28, 9.14, 10.47], [4.95, 12.44, 7.34], [14.19, 3.23, 7.59], [12.75, 5.07, 13.55], [1.38, 5.16, 11.12], [12.2, 11.94, 2.39], [7.14, 12.95, 8.32], [6.98, 4.93, 3.28], [13.57, 4.14, 5.23], [7.22, 13.31, 2.6], [5.6, 5.59, 1.18], [14.12, 7.0, 7.66], [2.93, 5.63, 3.83], [10.71, 4.03, 2.28], [11.37, 12.39, 6.4], [1.94, 12.51, 14.05]], "Sb": [[8.94, 0.16, 1.2], [7.61, 8.53, 3.3], [0.02, 8.48, 3.82], [13.14, 0.4, 11.79], [0.98, 13.21, 8.92], [14.65, 2.56, 3.26], [2.03, 9.76, 6.71], [14.33, 9.61, 8.41], [2.45, 11.52, 10.82], [6.51, 5.12, 8.55], [11.26, 8.49, 10.04], [2.09, 6.9, 7.16], [12.42, 1.66, 1.45], [14.63, 8.75, 12.72], [2.1, 8.01, 0.22], [9.75, 10.39, 3.74], [3.83, 11.9, 3.44], [13.76, 2.51, 13.68], [12.68, 10.88, 12.27], [1.93, 2.22, 14.31], [6.13, 8.69, 5.8], [2.92, 7.06, 9.94], [10.47, 4.69, 12.28], [12.78, 6.75, 5.36]], "Te": [[9.11, 10.69, 11.2], [8.13, 3.25, 7.2], [6.43, 0.64, 14.1], [9.18, 6.23, 3.96], [3.2, 4.61, 12.96], [6.67, 0.3, 10.0], [5.48, 9.09, 9.49], [12.79, 8.27, 1.67], [7.79, 2.41, 3.35], [2.19, 3.06, 5.73], [5.66, 11.8, 12.29], [5.35, 5.33, 5.39], [1.38, 14.26, 1.43], [8.75, 6.92, 8.8], [9.69, 12.38, 0.03], [9.75, 1.46, 12.77], [4.0, 8.55, 13.01], [7.29, 7.41, 12.28], [5.86, 11.22, 1.52], [7.24, 4.01, 11.08], [4.21, 7.61, 2.37], [11.24, 2.98, 5.1], [8.87, 13.74, 6.37], [0.54, 4.92, 1.79], [4.98, 14.56, 3.21], [10.14, 8.51, 14.46], [10.97, 14.09, 3.55], [3.98, 3.5, 2.27], [13.74, 11.08, 4.61], [14.01, 0.68, 6.89], [11.98, 3.78, 9.06], [8.91, 4.43, 14.62], [1.48, 10.54, 1.33], [10.66, 9.56, 6.32], [3.69, 3.15, 9.07], [3.75, 0.06, 7.34], [2.73, 0.45, 12.21], [11.31, 13.0, 9.01]]}}, "density": {"method": "The volume that VASP's r²SCAN+rVV10 gave after the learned potential's quench.", "known_error": "It was about 4% under the measured density in 32 chalcogenide glasses and films.", "g_per_cm3": 5.66}, "thermal_conductivity": {"method": "Calculated by the harmonic theory of Allen and Feldman, in r²SCAN+rVV10 without spin, by our plane-wave PAW DFT code. That relaxed the cell's atoms again at its volume, to 0.003 eV/Å, and found its force constants by perturbation theory, at 300 eV and Γ. They were interpolated to 4×4×4 wavevectors. The long-ranged forces of the Born charges are left out in this cell, where the filled and empty levels at that k-point, which may be a defect's, lie within 0.5 eV, and the levels there are smeared by 0.05 eV. A mode's diffusivity sums its couplings to the others by the heat flux, and we gave that sum's delta function a Gaussian's standard deviation of 0.32 meV, which is four spacings of the lower half of the modes. The modes have Bose–Einstein statistics, and the structure is frozen at every temperature. Anharmonicity, the long free paths of sound waves, any electrons' heat and a film's interfaces are left out.", "known_error": "It usually reads low, and it failed its check on changes. For about 35 chalcogenide glasses and films at room temperature, it gave a median of about 0.75 of the measured value, and 0.6 to 1.15 for eight in ten. Most bulk selenides read about 0.7, as did Ge₂Sb₂Te₅, the best-measured film, while one laboratory's films and two Te-rich glasses mostly read high. It followed the changes among bulk Ge–Ga–Se glasses, but among like tellurides it did worse than assuming none. Other temperatures are unchecked, and many such glasses soften or crystallise below 600 K.", "at_300_k_w_per_m_k": 0.163, "along_x_y_and_z_at_300_k_w_per_m_k": [0.151, 0.175, 0.162], "by_temperature_w_per_m_k": {"100 K": 0.152, "150 K": 0.158, "200 K": 0.161, "250 K": 0.162, "300 K": 0.163, "400 K": 0.163, "500 K": 0.164, "600 K": 0.164}}, "run_times": ["r²SCAN+rVV10 relaxation, perturbation theory and Allen–Feldman sums in our DFT code (103 atoms): 952 s on 16 vCPUs (AMD EPYC)."]}